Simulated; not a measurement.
{"formula": "C16H17N3O4", "space_group": "P-1", "property": "point defect", "of": {"defect": "H vacancy", "site": ["H", "2i", 0.1904, 0.4396, 0.7034]}, "method": {"name": "DD-RSH-CAM supercell at one k-point, with the atoms held where r²SCAN+rVV10 left them after a search in PBEsol, and corrected for its size", "program": "VASP 6.6.1, with our DFT code for the band gap and the permittivities, and pydefect 0.10.1 for the correction"}, "notes": ["Only the nearest neighbours are listed, so longer bonds may be left out.", "In our tests on nine oxides of Zn, Cd or main-group metals, DD-RSH-CAM's gap was always wider than the measured one, by 0.7 eV on average. So this gap may be too wide, and levels may lie nearer one edge or both than is given."], "caution": "Some of these results are doubtful; see the notes after them.", "structure": {"cell": {"a": 6.433, "b": 10.534, "c": 11.297, "alpha": 75.4, "beta": 85.52, "gamma": 75.97}, "sites": [["C", "2i", 0.0132, 0.2473, 0.4899], ["C", "2i", 0.0337, 0.4007, 0.1616], ["C", "2i", 0.0885, 0.3145, 0.5696], ["C", "2i", 0.0944, 0.0823, 0.3674], ["C", "2i", 0.0974, 0.746, 0.9798], ["C", "2i", 0.1161, 0.2192, 0.0563], ["C", "2i", 0.1223, 0.8887, 0.6577], ["C", "2i", 0.1196, 0.4701, 0.2389], ["C", "2i", 0.1609, 0.1511, 0.4412], ["C", "2i", 0.1796, 0.5669, 0.874], ["C", "2i", 0.1792, 0.2948, 0.1254], ["C", "2i", 0.2042, 0.7223, 0.5407], ["C", "2i", 0.2434, 0.6402, 0.9453], ["C", "2i", 0.2708, 0.0999, 0.0268], ["C", "2i", 0.2718, 0.7893, 0.6151], ["C", "2i", 0.4533, 0.7391, 0.2387], ["H", "2i", 0.1481, 0.8037, 0.0347], ["H", "2i", 0.1904, 0.4396, 0.7034], ["H", "2i", 0.2068, 0.0062, 0.3312], ["H", "2i", 0.2611, 0.3009, 0.5771], ["H", "2i", 0.2489, 0.0908, 0.9347], ["H", "2i", 0.246, 0.0073, 0.0907], ["H", "2i", 0.2968, 0.4858, 0.8474], ["H", "2i", 0.329, 0.1282, 0.4634], ["H", "2i", 0.3172, 0.6453, 0.5057], ["H", "2i", 0.3432, 0.2694, 0.1556], ["H", "2i", 0.2863, 0.7812, 0.2609], ["H", "2i", 0.4087, 0.6144, 0.9734], ["H", "2i", 0.4356, 0.1047, 0.0366], ["H", "2i", 0.4368, 0.7637, 0.643], ["H", "2i", 0.4653, 0.7331, 0.1428], ["H", "2i", 0.4484, 0.1933, 0.7508], ["H", "2i", 0.4363, 0.5525, 0.3098], ["O", "2i", 0.0635, 0.0492, 0.7701], ["O", "2i", 0.3143, 0.4524, 0.2514], ["O", "2i", 0.3919, 0.9519, 0.7352], ["O", "2i", 0.469, 0.3896, 0.6815], ["N", "2i", 0.0266, 0.4481, 0.7019], ["N", "2i", 0.0491, 0.6122, 0.3716], ["N", "2i", 0.197, 0.9674, 0.7265]], "relaxed_in": "r²SCAN+rVV10", "starting_structure": "a measured one from the Crystallography Open Database"}, "values": {"host_band_gap_eV": 3.9, "stable_charges": [1, 0, -1], "transition_levels": [{"charges": "+1/0", "above_valence_band_eV": 1.5, "below_conduction_band_eV": 2.4}, {"charges": "0/-1", "above_valence_band_eV": null, "below_conduction_band_eV": null}]}, "ground_state": {"method": "r²SCAN+rVV10", "program": "our DFT code", "energy_above_hull_meV_per_atom": 289, "magnetic_order": "none"}, "notes_on_the_results": {"notes": ["Charges from +3 to −1 were calculated, in a supercell of 160 atoms whose images lie 10.9 Å apart. There, at one mean-value k-point, away from Γ, VASP relaxed about 21 defect structures with PBEsol, and then, with r²SCAN+rVV10, the best at each charge that the defect held. A relaxation stops, often at its first step in the second functional, once it is predicted to gain under 4 meV more in the first or 8 meV in the second, and that gain is counted. One that runs out of steps may have up to 50 meV left. The size correction (after Kumagai and Oba) uses a static permittivity of 2.8 to 5.5 by axis. Of the two sites on which it settled, it is on the one that is lowest at a charge of +1, by 1.14 eV in PBEsol. Its other charges were started only there, and on another site its levels may differ. Of the 17 sites that H has, only three were calculated.", "VASP then ran DD-RSH-CAM on three of the defect's structures and on the perfect cell, with the atoms held. Those are the states that were stable in r²SCAN or might become so, and the hybrid hasn't tested any other charge. The valence-band top is the perfect cell's highest level, moved by r²SCAN's step from its k-point to the true top, and the gap of 3.9 eV is DD-RSH-CAM's by our DFT code. DD-RSH-CAM's share of exact exchange falls from 100% at short range to 30% at long range, which is the inverse of the crystal's electronic permittivity, and is half way between at 0.4 Å.", "As the Fermi level rises through the gap, the defect's charge goes from +1 to 0, then −1. (+1/0) lies 1.50 eV above the valence-band top and 2.40 eV below the conduction-band bottom.", "At a charge of +1, one H atom nearby moves 1.2 Å away from the site, and then has 1 O at 1.00 Å, while 3 other H atoms move 0.7 to 1.0 Å, and 4 atoms have between them formed 1 H–O bond of 1.00 Å and 1 N–O bond of 1.40 Å. At a charge of 0, with one unpaired electron and 73% of the atoms' spin on two N, its nearest N (at first 1.04 Å away) moves about 0.1 Å outwards. At a charge of −1, its nearest N (at first 1.04 Å away) moves about 0.1 Å outwards.", "At a charge of +1, DD-RSH-CAM leaves a force of 2.4 eV/Å, net of any in the perfect cell, on an atom, so that state might gain up to some tenths of an eV by relaxing.", "Where this defect's charge is +1, an atom has left its site, or a carrier lies some way off, so the defect has no clear centre. The size correction's point charge is then put at whichever of several places, among the defect's parts, makes the correction largest. One point charge describes so extended a defect only roughly, so that energy and its levels are less sure.", "It didn't settle on every site, so a lower one may have been missed.", "At positive charges the search also started with the atom that has lost its H bonded to a neighbouring one. The sites were compared without such starts, which only the reported one had. Where that left a charge with several likely forms, r²SCAN+rVV10 relaxed each, and chose among them. A lower form that none of the starts leads to isn't ruled out.", "Separate calculations, on this crystal or similar ones, suggest that, at a charge of −1, the vacancy may have a lower structure than this search found, in which an atom of another element has left its own site for the empty one. So the values that this is estimated to change most aren't given, and others may be off by some tenths of an eV. The other values and notes are for the structures that were found, which may persist behind a barrier that wasn't calculated.", "The remaining notes are on the crystal's structure and ground state.", "Its volume ends 9% smaller than in the measured structure from which it began. The calculation leaves out thermal and zero-point expansion.", "In our tests on crystals of molecules, so narrow a gap in r²SCAN+rVV10 was typically 25 to 40% narrower than HSE06's, which may itself be too narrow."], "on_the_method": {"known_error": "This sort of defect wasn't checked systematically, but donors' levels deeper than 0.1 eV were 0.4 eV from measured ones on average, and anion vacancies' 0.2 eV."}}, "run_times": {"this_property": ["Our DFT code, r²SCAN DFPT permittivity and Born charges with their ground state (80 atoms, 24 k-points, further k-points of its own for the field's response): 2.4 min on 16 vCPUs (Intel Xeon).", "Our DFT code, RPA@r²SCAN dielectric matrix at one q-point with its ground state (80 atoms, 2 k-points, 2,998 empty bands, 100 eV screening cutoff): 7.5 min on 16 vCPUs (Intel Xeon).", "Our DFT code, DD-RSH-CAM single point (80 atoms, 12 k-points): 4.4 min on 32 vCPUs (Intel Xeon).", "Our DFT code, DD-RSH-CAM's screened stand-in single point with band energies (80 atoms, 12 k-points, bands at 2 k-points): 7.0 min on 32 vCPUs (Intel Xeon).", "Our DFT code, r²SCAN single point, 2 runs (80 atoms): 12 s (16 k-points) and 54 s (72 k-points) on 16 vCPUs (Intel Xeon).", "Our DFT code, r²SCAN single point with band energies, 4 runs (80 atoms): from 9 s (16 k-points, bands at 15 k-points) to 22 s (16 k-points, bands at 89 k-points) on 16 vCPUs (AMD EPYC), summing to 61 s.", "Our DFT code, HSE06 single point with band energies (80 atoms, 12 k-points, bands at 2 k-points): 3.6 min on 32 vCPUs (Intel Xeon).", "Our DFT code, r²SCAN DFPT Γ-point phonons, permittivity and Born charges with their ground state (80 atoms, 24 k-points, further k-points of its own for the field's response): 4.1 min on 16 vCPUs (AMD EPYC).", "pydefect, finite-size charge corrections, 21 runs: 2 to 5 s each on 4 vCPUs, summing to 56 s.", "Its runs, timed or not, include those on the perfect crystal, and the semilocal search for the defect's structures."]}}